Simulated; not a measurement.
{"formula": "KEu(SeO4)2", "space_group": "P-1", "property": "effective masses", "method": {"name": "r²SCAN without spin–orbit coupling or phonons, as the bare bands' conductivity masses, averaged over each edge's carriers at 300 K", "program": "The DFT code and BoltzTraP2 26.3.1"}, "notes": ["A carrier's mass is the harmonic mean over directions.", "The distance to the next band is the least at one k-point, among the states within 0.1 eV of the edge.", "A density-of-states mass is that of one band with both spins which would hold as many carriers.", "Spin–orbit coupling on its heavy atoms can change the masses markedly.", "The moments are held in their order, which a real crystal may have lost at 300 K. Another order, even of nearly the same energy, can halve or double a heavy mass.", "Values are capped at 50 mₑ. A heavier mass is only rough, and the interpolation's noise can make it far too light.", "Coordinates of k are in the reciprocal axes of the conventional cell.", "The remaining notes are on the crystal's structure and ground state.", "r²SCAN puts Eu's filled 4f levels too high, which narrows the gap of a compound of divalent Eu or closes it, and its volume can be 5% too small. It also binds trivalent Eu too weakly, by about 0.6 eV for each Eu atom beyond its usual error, in our test against measurement.", "Beside the open 4f shell of trivalent Ce, Eu or Yb, the gap in r²SCAN usually opens at the 4f levels, and was 4 to 8 times too narrow in our tests on five oxides.", "r²SCAN can choose the wrong magnetic order, or give one to a crystal that really has none."], "caution": "Some of these results are doubtful; see the notes after them.", "values": {"electron_mass_mₑ": 25, "electron_masses_by_direction_mₑ": {"at 13° from [10−1]": 18, "at 21° from [101]": 21, "at 13° from b": "over 50"}, "electron_density_of_states_mass_mₑ": 9.5, "effective_density_of_conduction_states_at_300_K_per_cm3": 7.4e+20, "conduction_bottom_at": "zone-boundary point k = (0, 0, 0.5)", "distance_to_the_next_conduction_band_of_its_spin_eV": 0.0, "distance_to_the_conduction_bottom_of_the_other_spin_eV": 3.9, "hole_mass_mₑ": 17, "hole_masses_by_direction_mₑ": {"at 18° from [01−1]": 12, "at 19° from the normal to the ac plane": 16, "at 6° from the normal to the bc plane": 37}, "hole_density_of_states_mass_mₑ": 11, "effective_density_of_valence_states_at_300_K_per_cm3": 9.4e+20, "valence_top_at": "zone-boundary point k = (0.5, 0.5, −0.5)", "distance_to_the_next_valence_band_of_its_spin_eV": 0.0, "distance_to_the_valence_top_of_the_other_spin_eV": 0.09}, "structure": {"cell": {"a": 5.758, "b": 7.042, "c": 8.798, "alpha": 95.02, "beta": 91.84, "gamma": 88.89}, "sites": [["K", "2i", 0.2471, 0.3531, 0.3054], ["Eu", "2i", 0.2077, 0.2046, 0.7776], ["Se", "2i", 0.2587, 0.8342, 0.4332], ["Se", "2i", 0.2742, 0.7175, 0.9498], ["O", "2i", 0.0298, 0.6939, 0.4342], ["O", "2i", 0.1148, 0.657, 0.0892], ["O", "2i", 0.1776, 0.9832, 0.3081], ["O", "2i", 0.195, 0.9317, 0.9094], ["O", "2i", 0.239, 0.5662, 0.7981], ["O", "2i", 0.3209, 0.934, 0.6041], ["O", "2i", 0.4484, 0.2827, 0.9965], ["O", "2i", 0.4829, 0.6982, 0.3773]], "relaxed_in": "r²SCAN", "starting_structure": "a guess, made by putting other elements into another crystal's structure, and relaxing or resizing it with learned potentials"}, "ground_state": {"method": "r²SCAN", "program": "dft", "energy_above_hull_meV_per_atom": 0, "magnetic_order": "ferromagnetic", "kind_of_order_is_decided_in_this_method": false}, "notes_on_the_results": {"notes": ["Electrons, whose edge lies at the zone-boundary point k = (0, 0, 0.5): 17.8 mₑ at 13° from [10−1], 20.6 at 21° from [101] and 76 at 13° from b, with a harmonic mean of 25.4. Their density-of-states mass, that of one band with both spins which would hold as many carriers as all their valleys do, is 9.55 mₑ. At the edge's own wavevector, the next band of its spin lies 0.10 eV higher. Among the states within 0.1 eV of the edge, that vertical distance falls to zero. The other spin's edge lies about 3.90 eV higher.", "HSE06 puts the valence top at zone-boundary point k = (0.5, 0, −0.5), so the holes' masses may differ from these.", "The gap of these bands, 0.54 eV, is well under HSE06's, 3.11, so their edges may be other states than the real ones, or have other shapes.", "The interpolation failed our checks on a uniform k-mesh of 144 points, so these masses are from one of 420, with any finer points near the band edges.", "The remaining notes are on the crystal's structure and ground state.", "Its Eu has a moment of about 6 μB, which marks it as trivalent, or nearly so. The real trivalent ion has no moment in its ground state, since its orbital moment, which is left out here, cancels its spin. r²SCAN also puts its one empty majority-spin 4f level at or just above the Fermi level, which closes any real gap or makes it far too narrow.", "The magnetic order is undecided, since the lowest states are too close to rank with confidence."], "on_the_method": {"known_error": "We have no test on magnets or on bands as narrow as its electrons' and holes', whose masses depend strongly on the functional, and whose real carriers often hop as small polarons."}}, "run_times": {"this_property": ["r²SCAN single point with band energies, 10 runs (24 atoms, 120 k-points, spin-polarised): from 32 s (bands at 74 k-points) to 2.6 min (bands at 320 k-points) on 16 vCPUs, summing to 19 min.", "BoltzTraP2, band interpolation and Boltzmann transport (24 atoms, 21 bands, 333 irreducible k-points): 7 s on 4 vCPUs (Intel Xeon).", "BoltzTraP2, band interpolation and Boltzmann transport (24 atoms, 21 bands, 1,236 irreducible k-points): 24 s on 32 vCPUs (AMD EPYC).", "Together these used 5.2 vCPU-hours."]}}